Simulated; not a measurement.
{"film": "Rh", "face": "Rh(111)", "precursor": "Rh(acac)3", "co_reactants": ["HCOOH"], "abbreviations": {"Hacac": "acetylacetone (enol), C5H8O2", "acac": "acetylacetonate, C5H7O2"}, "about": "A calculated cycle of thermal atomic layer deposition (ALD), in growth on one face of the film itself, so it says nothing of nucleation on another material. Its values are calculated, and use a measurement only where they say so. The precursor and the process may never have been tried, and volatility wasn't calculated. * marks an adsorbed species, (g) a gas and (s) a solid. Formulas show which atoms are joined, and no multiple bonds.", "caveat": "In rev-vdW-DF2's tests of this slab with Cl, CO and an adatom, a finer k-mesh than the energies' moved an energy of adsorption by up to 0.01 eV (0.6%), a wider cell (where the site was the same) by 0.04 eV (2.1%), and more held layers by 0.06 eV (3.0%), where the percentages are of those energies' mean size. The clean slab has no moment in rev-vdW-DF2, but r²SCAN+rVV10 has a magnetic state that is 3 meV an atom lower, which isn't used.", "series": ["Thermal ALD on Rh(111) with HCOOH, in which the metal's precursor changes", "Thermal ALD on Rh(111) from Rh(acac)3, in which the co-reactant changes", "Thermal ALD from Rh(acac)3 and HCOOH, in which the film or its face changes"], "conditions": "Rh(acac)3 at 10 Pa for 2 s, then HCOOH at 100 Pa for 10 s, each followed by 5 s in vacuum.", "method": {"slab": "The slab was cut from the crystal at rev-vdW-DF2's lattice (a = 3.811 Å), and is 6.6 Å thick, with its lowest 50% of atoms held.", "dft": "Plane-wave PAW DFT in our DFT code. Each adsorbed fragment and each step was calculated alone on a slab about 11 to 14 Å wide. Learned potentials proposed poses and paths, and rev-vdW-DF2 gave the structures and the adsorbates' harmonic vibrations. r²SCAN+rVV10, optB88-vdW and RPBE are single points on those. optB88-vdW is close kin to rev-vdW-DF2, so their agreement shows little. RPBE has no dispersion, and can leave a molecule unbound on those structures, which acts as a false barrier to its landing, so its kinetics means little for bulky precursors. r²SCAN+rVV10 would make this slab a magnet, so for states with a moment it ran without spin, and rev-vdW-DF2's change with spin was added. ", "network": "The steps were listed by rule: the loss of each ligand, the scissions of small fragments, chosen transfers of H and of ligands, and the ways to volatile products. A step outside that list may be faster. A metal complex or silane that any of our cycles doses is taken only in the pose in which it lands, even where a step makes it on the face. Some have a form that is lower by 0.2 to about 2 eV, so such a step can be far too slow. A larger ligand breaks down only by the one or two routes that a rough search with the learned potential PET-MAD found easiest, and takes H in one order. That choice matters: for one Ru precursor, adding other cycles' carbon fragments cut the growth 7 to 600 times, and the precursor's own deposition thousands of times.", "rates": "Harmonic transition-state theory, on the adsorbates' own modes less a saddle's lowest, with those under 50 cm⁻¹ raised to that, and ideal gases with their full entropy. There's no tunnelling, and equivalent paths count once. Diffusion and a molecule's landing in its adsorbed state are assumed to have no barrier. An atom joins or leaves a solid, with no barrier, as a bare adatom. On a flat face a lone one usually lies well above the solid, so the last ligand may leave more easily at a real step or island. A metal atom can also do so with one of the face's O, as at a kink, and in a further run with one halogen. Either can give etching, which may or may not be real. Where DFT's layers of a compound film's own elements, or of Al or Zn, gather into islands, atoms also pass straight between those and the solids, which can speed etching as well as growth, though a step's values are a lone adatom's. Other atoms first have to leave theirs.", "simulation": "Our own mean-field rate equations, with 15 sites a nm² and nothing fitted to measurements, ran from the clean face for up to 100 cycles. Residues can go on building up for thousands, so even a growth that isn't marked as still changing may later fall, or stop. By-products never return, one with a metal, Si or B but no C or H leaves no faster than its vapour pressure in that functional allows (where it isn't also a reactant, and the calculated solids and 100 Pa of O2 can make it up; RPBE's is often many powers of ten above the others', and can give false etching), and the face keeps its structure. In a cycle, residues stay on top and block the face, and a solid that their chemical potentials favour is only noted. The precursor was also run by itself, on the steps that all its cycles on this face share, and once more with its metal's carbides, nitrides, oxides and phosphides free to grow and one atomic layer of the film within reach. Any carbon of its own can also become graphite, with no barrier, in a third such run, and in no other. In those three its own O, and its N except on a nitride, are crowded as its other fragments are. No other solid has a surface of its own, so the model can miss the growth of an oxide that ends a real window. The cycles ended sooner only where they repeated exactly, or were very slow to integrate. Any others are marked as still changing if their deposit varied by over 5% plus 0.005 atoms a nm² in the last 30, unless they swing. A swing's mean can depend on the time steps. Bare foreign adatoms that are under 1e-20 a site name no solid, unless the face also holds islands of them, or bare carbon chains.", "crowding": "A fragment's binding weakens as in DFT's layers of it, or of one with the same two or more atoms other than H, and steeply beyond the densest, which a small cell can make too sharp for a large ligand. Any other, and NH3, is raised by the layer's spreading pressure times its van der Waals footprint, and if it's volatile by at most its binding. Any attraction in DFT's layers is left out, unless single atoms gather into islands. A gas with a calculated vapour pressure counts as volatile above 1e-4 Pa, a sharp switch that can itself start or stop the growth. Only this cycle's own layers lend their curves, so another cycle on this face may crowd the same fragment differently. A molecule that may lie on top of the layer takes almost no room, so one that evaporates slowly can pile up past a layer. A metal complex's saddle is raised as its reactants are, and any other by the mean of its two sides. There are no hydrogen bonds between unlike species, so NH3 and H2O are hindered too much. In 5678 of our rev-vdW-DF2 calculations of a fragment or a saddle in a layer of another, made after this rule was chosen, the mean rise was 0.52 eV, and 0.80 eV by this rule, whose mean error was 0.50 eV (77% of the rises' mean size). 40% of those layers were of O, CO, Cl or F, and 75% on pure metals. A full layer can jam, since a step's products need their whole size in it, which can give a false lack of growth. Growth can be very sensitive to those sizes: making one residue 7% smaller cut one cycle's a hundredfold, and giving fragments that differ only in H their own sizes, in place of one, moved some onsets by over 200 K, in several functionals alike. The model also assumes that H crowds only H, that bare metal atoms crowd only each other, that a co-reactant's own O, N, halogen, Si, B, Al or Zn species crowd only each other (but for O beside a halide or oxide precursor), and that all the rest crowd each other. In DFT's layers those groups do crowd each other. The assumption stands in for a real layer's defects and for reactions on top of it, so the groups' amounts can add up to more than a real face holds. One further run has a single group. Where a layer was calculated in two cells, and its lone fragment binds more strongly in the wider one than in the narrower, that gain is left out, as is any smaller repulsion."}, "checks_against_measurements": ["This model missed our pass mark against published processes (70% of each outcome right, and temperatures within 50 K, better than guessing their median and 75% in order). So did an earlier version, whose cases guided its changes. It ran at its own doses, on flat faces, and is fitted to no case, but wasn't built blind to any. Growth counted, self-limited or not, at any temperature that the paper tried, unless one foreign solid stayed favoured. The figures are rev-vdW-DF2's. Its new cases are too few for a pass. Of 6 processes that grew the metal, it grew it in 3, but all of those are just old cases with one more dose. In 6 that grew an oxide or a nitride, it grew no metal, but nothing else either. For 7 precursors, its temperatures of decomposition were a mean 219 K from the published ones (42% of the absolute temperature; +162 K with its sign), or 120 K (23%; +40 K) if their carbon can become graphite, against 85 K for guessing their median. Many of the published ones are only upper bounds, and one is disputed. On the old cases, which are no test of the changes, it grew the metal in 19 of the 24 that did (RPBE in 4, and rev-vdW-DF2 in 2 if every adsorbate crowds every other), and wrongly in 3 of the 11 that didn't. It was off by 78 K (16%; +58 K) in 18 lowest reported temperatures of growth, against 47 K for guessing, and by 267 K (50%; +255 K) in 8 of decomposition, or 126 K (24%; +37 K) with graphite, against 86 K. Temperatures outside 50 to 650 °C count as those ends, and without graphite 9 of the 15 precursors didn't decompose below 650 °C. Most of the processes that grew the metal burn the ligands of Ru, Rh or Ir, and none confirms the model's growth from a chloride, or of a silicide or an aluminide.", "Against the tabulated enthalpies of 26 whole reactions of 12 precursors (halides, carbonyls and RuO₄), for each molecule of precursor, the mean absolute error was 1.57 eV (47% of the mean size) in rev-vdW-DF2, 1.59 (47%) in r²SCAN+rVV10, 1.94 (57%) in optB88-vdW and 1.76 (52%) in RPBE. Every one was too far uphill in every method, so the methods' spread doesn't show this error. VASP repeated three of them in all but RPBE, and was a further 0.05 to 0.36 eV uphill (2% to 13% of the error). In rev-vdW-DF2, 93 differences between them of over 0.3 eV (5.1 on average) were 15% off, and 95% had the right sign. So rev-vdW-DF2 missed our pass mark (0.5 eV and 15%). For 3 that burn two precursors' ligands, the mean absolute error was 5.53 eV (8.9% of the mean size) in rev-vdW-DF2, 4.46 (7.1%) in r²SCAN+rVV10, 5.67 (9.1%) in optB88-vdW and 4.88 (7.8%) in RPBE. So rev-vdW-DF2 missed our pass mark (the same).", "Against 15 barriers of small molecules on Ru, Rh, Ir and NiAl, derived from measurements (three are those of functionals that match molecular beams, one of them RPBE), the mean absolute error was 0.41 eV (46% of the mean size) in rev-vdW-DF2, 0.50 (55%) in r²SCAN+rVV10, 0.35 (39%) in optB88-vdW and 0.16 (18%) in RPBE. On average rev-vdW-DF2 put the 7 from the gas 0.56 eV (77%) too low, the 5 splittings on the surface 0.29 eV (31%) too low and the 3 recombinations 0.28 eV (22%) too high. In rev-vdW-DF2, 29 differences between them of over 0.2 eV (0.87 on average) were 58% off, and 86% had the right sign. So rev-vdW-DF2 missed our pass mark (0.2 eV and 25%, with differences under 50% off and 85% right in sign). RPBE met it. Trends between faces are barely tested. No measured case had a halogen, a precursor or a large ligand, or was on Mo or a silicide.", "Against 9 binding energies of H, O and small molecules on Ru, Rh and Ir, derived from measurements, the mean absolute error was 0.33 eV (29% of the mean size) in rev-vdW-DF2, 0.49 (43%) in r²SCAN+rVV10, 0.33 (29%) in optB88-vdW and 0.29 (25%) in RPBE. In rev-vdW-DF2, all of them were too strong. RPBE's error is mostly that of NH₃ and two alkanes, which it binds too weakly or not at all. In rev-vdW-DF2, 7 differences between them of over 0.2 eV (0.61 on average) were 25% off, and 100% had the right sign. So rev-vdW-DF2 missed our pass mark (0.2 eV and 25%, with differences under 50% off and 85% right in sign). Trends between faces are barely tested. No measured case had a halogen, a precursor or a large ligand, or was on Mo or a compound."], "this_network": {"fragments": 55, "steps": {"with a saddle": 85, "with an estimated top": 3}, "layers": 12}, "how_steps_are_given": "Each functional's list is the reaction energy and the barrier (electronic, in eV), and log10 of the rate constant per second at 200, 300 and 400 °C. All are for the bare face, and count from reactants that lie apart, so crowding changes them. A rate is the constant times each reactant's coverage, and a landing's is for one site at its dose's pressure. The bonds and the prefactor are rev-vdW-DF2's, and the prefactor goes with the electronic barrier at 300 °C. The lists of fastest steps rank only scissions, chosen transfers and desorption, and not additions or most other reverse steps, which may be faster.", "cycle": {"simulation": "rev-vdW-DF2's at 400 °C", "outcome": "self-limited growth", "its last cycle's balance for each Rh atom, to two figures, without traces but with side reactions, which an endless supply of gas can make huge": "Rh(acac)3(g) + 2.7e+06 HCOOH(g) → Rh(s) + 0.12 C2H4(g) + 2.6e+06 CO2(g) + 31000 CO(g) + 2.6e+06 H2(g) + 0.057 CH4(g) + 31000 H2O(g)", "route": "One closed route along that cycle's net flows, for one unit of Rh. Others run beside it, so its net reaction needn't be the balance.", "net": {"reaction": "Rh(acac)3(g) + 9 HCOOH(g) → Rh(s) + 24 CO(g) + 39/2 H2(g)", "electronic energy, and free energy at 200, 300 and 400 °C with each gas at 1 bar, in eV": {"rev-vdW-DF2": [31.61, 3.84, -0.84, -5.54], "r²SCAN+rVV10": [34.77, 7.0, 2.32, -2.38], "optB88-vdW": [29.88, 2.1, -2.58, -7.28], "RPBE": [26.37, -1.41, -6.09, -10.79]}, "agreement": "The functionals disagree on the sign at 300 °C, where they differ by up to 8.41 eV, or 284% of its mean size.", "by_other_methods": {"about": "Enthalpy at 298 K, partly from measurement. The gases and the solid's free atoms are in each method, in Gaussians, with rev-vdW-DF2's vibrations. The atoms condense by their elements' measured enthalpies of sublimation (CRC Handbook, 2000), and a compound forms from its elements in rev-vdW-DF2. It has no spin–orbit coupling, whose lowering of a heavy atom would put deposition further downhill. No rate or simulation uses it. Against the tabulated enthalpies of 12 reductions of gaseous halides and oxides by H₂, the mean absolute error was 0.46 eV (20% of the mean size) in ωB97M-V, 0.55 (23%) in ωB97M(2) and 0.35 (15%) in CCSD(T). So ωB97M-V missed our pass mark (0.5 eV and 15%). On the 26 reactions by which the slabs' methods were checked, the mean absolute error was 0.72 eV (21% of the mean size) in ωB97M-V, 0.85 (25%) in ωB97M(2) and 0.32 (9.4%) in CCSD(T). On the 3 that burn ligands, the mean absolute error was 1.68 eV (2.7% of the mean size) in ωB97M-V, 1.68 (2.7%) in ωB97M(2) and 0.32 (2.1%) in CCSD(T) (on the 1 that gave a value). No scored case had Rh or Ir.", "enthalpy_at_25_°C_eV": {"ωB97M-V": 20.05, "ωB97M(2)": 19.59}}}, "doses": [{"dose": "Rh(acac)3", "sum": "Rh(acac)3(g) → Rh(s) + 6 CO(g) + 21/2 H2(g) + 9 C*", "steps": [{"step": "Rh(acac)3(g) → Rh(acac)3*", "rev-vdW-DF2": [-2.44, 0.0, 3.6, 3.6, 3.5], "r²SCAN+rVV10": [-3.27, 0.0, 3.6, 3.6, 3.5], "optB88-vdW": [-2.52, 0.0, 3.6, 3.6, 3.5], "RPBE": [1.55, 1.55, -21.9, -19.1, -17.1]}, {"step": "Rh(acac)3* → Rh(CH3C(O)CHC(CH2)O)(acac)2* + H*", "rev-vdW-DF2": [-1.2, 0.39, 10.1, 10.6, 10.9], "r²SCAN+rVV10": [-1.55, 0.33, 10.7, 11.1, 11.4], "optB88-vdW": [-1.04, 0.5, 8.9, 9.6, 10.1], "RPBE": [0.23, 0.5, 8.9, 9.6, 10.1], "bonds_at_the_saddle": "C–H 1.39 Å", "log10_prefactor": 14.0}, {"step": "Rh(CH3C(O)CHC(CH2)O)(acac)2* → Rh(acac)2* + CH3C(O)CHC(CH2)O*", "rev-vdW-DF2": [-0.39, 0.96, 4.5, 6.2, 7.5], "r²SCAN+rVV10": [-0.4, 1.09, 3.1, 5.1, 6.5], "optB88-vdW": [-0.33, 0.92, 5.0, 6.6, 7.8], "RPBE": [-0.82, 0.56, 8.7, 9.8, 10.5], "bonds_at_the_saddle": "Rh–O 2.72 Å", "log10_prefactor": 14.7}, {"step": "Rh(acac)2* → Rh(CH3C(O)CHC(CH2)O)(acac)* + H*", "rev-vdW-DF2": [-0.42, 0.42, 10.5, 11.1, 11.5], "r²SCAN+rVV10": [-0.53, 0.39, 10.7, 11.3, 11.7], "optB88-vdW": [-0.36, 0.47, 9.9, 10.6, 11.1], "RPBE": [-0.28, 0.41, 10.6, 11.2, 11.6], "bonds_at_the_saddle": "C–H 1.41 Å", "log10_prefactor": 14.8}, {"step": "Rh(CH3C(O)CHC(CH2)O)(acac)* → Rh(acac)* + CH3C(O)CHC(CH2)O*", "note": "Its top is the highest of several saddles.", "rev-vdW-DF2": [0.93, 1.29, 0.2, 2.7, 4.3], "r²SCAN+rVV10": [1.1, 1.36, -0.5, 2.1, 3.8], "optB88-vdW": [0.89, 1.26, 0.6, 2.9, 4.6], "RPBE": [0.27, 1.07, 2.7, 4.7, 6.0], "bonds_at_the_saddle": "Rh–O 2.47 Å", "log10_prefactor": 14.0}, {"step": "Rh(acac)* → Rh(CH3C(O)CHC(CH2)O)* + H*", "rev-vdW-DF2": [-0.53, 0.35, 9.9, 10.3, 10.6], "r²SCAN+rVV10": [-0.7, 0.29, 10.5, 10.8, 11.0], "optB88-vdW": [-0.42, 0.46, 8.8, 9.4, 9.8], "RPBE": [-0.15, 0.61, 7.1, 8.0, 8.7], "bonds_at_the_saddle": "C–H 1.40 Å", "log10_prefactor": 13.4}, {"step": "Rh(CH3C(O)CHC(CH2)O)* → Rh* + CH3C(O)CHC(CH2)O*", "rev-vdW-DF2": [0.39, 0.71, 5.3, 6.6, 7.6], "r²SCAN+rVV10": [0.37, 0.68, 5.6, 6.9, 7.8], "optB88-vdW": [0.41, 0.71, 5.3, 6.6, 7.6], "RPBE": [0.4, 0.77, 4.7, 6.2, 7.2], "bonds_at_the_saddle": "Rh–O 2.38 Å", "log10_prefactor": 12.9}, {"step": "CH3C(O)CHC(CH2)O* → CH2C(O)CHC(CH2)O* + H*", "times": "3", "rev-vdW-DF2": [-0.4, 0.26, 10.7, 10.9, 11.1], "r²SCAN+rVV10": [-0.52, 0.2, 11.3, 11.4, 11.6], "optB88-vdW": [-0.29, 0.39, 9.3, 9.8, 10.2], "RPBE": [-0.12, 0.52, 7.9, 8.7, 9.2], "bonds_at_the_saddle": "C–H 1.44 Å", "log10_prefactor": 13.2}, {"step": "CH2C(O)CHC(CH2)O* → CH2C(O)CHC(CH)O* + H*", "times": "3", "rev-vdW-DF2": [0.54, 1.13, 3.2, 5.1, 6.4], "r²SCAN+rVV10": [0.63, 1.24, 2.0, 4.1, 5.5], "optB88-vdW": [0.62, 1.2, 2.4, 4.4, 5.8], "RPBE": [0.38, 0.99, 4.7, 6.3, 7.4], "bonds_at_the_saddle": "C–H 1.58 Å", "log10_prefactor": 15.0}, {"step": "CH2C(O)CHC(CH)O* → CH2C(O)CHCO* + CH*", "times": "3", "rev-vdW-DF2": [-0.68, 0.52, 7.8, 8.7, 9.4], "r²SCAN+rVV10": [-0.86, 0.52, 7.8, 8.7, 9.4], "optB88-vdW": [-0.59, 0.6, 7.0, 8.1, 8.8], "RPBE": [-0.45, 0.65, 6.4, 7.6, 8.4], "bonds_at_the_saddle": "C–C 1.82 Å", "log10_prefactor": 13.3}, {"step": "CH2C(O)CHCO* → CH2C(CH)O* + CO*", "times": "3", "rev-vdW-DF2": [-0.26, 0.82, 5.4, 6.9, 7.9], "r²SCAN+rVV10": [-0.28, 0.91, 4.4, 6.1, 7.3], "optB88-vdW": [-0.23, 0.81, 5.5, 7.0, 8.0], "RPBE": [-0.44, 0.6, 7.7, 8.8, 9.6], "bonds_at_the_saddle": "C–C 1.83 Å", "log10_prefactor": 14.1}, {"step": "CH2C(CH)O* → CH2C(C)O* + H*", "times": "3", "rev-vdW-DF2": [-0.1, 0.45, 10.3, 10.9, 11.4], "r²SCAN+rVV10": [-0.17, 0.56, 9.1, 10.0, 10.6], "optB88-vdW": [-0.02, 0.47, 10.1, 10.8, 11.3], "RPBE": [-0.04, 0.23, 12.6, 12.9, 13.1], "bonds_at_the_saddle": "C–H 1.55 Å", "log10_prefactor": 14.9}, {"step": "CH2C(C)O* → CH2CO* + C*", "times": "3", "rev-vdW-DF2": [-0.29, 0.55, 8.4, 9.3, 10.0], "r²SCAN+rVV10": [-0.39, 0.65, 7.3, 8.5, 9.3], "optB88-vdW": [-0.27, 0.54, 8.5, 9.4, 10.1], "RPBE": [-0.27, 0.39, 10.1, 10.8, 11.2], "bonds_at_the_saddle": "C–C 1.99 Å", "log10_prefactor": 14.2}, {"step": "CH2CO* → CHCO* + H*", "times": "3", "rev-vdW-DF2": [-0.17, 0.5, 9.6, 10.3, 10.8], "r²SCAN+rVV10": [-0.14, 0.56, 8.9, 9.7, 10.3], "optB88-vdW": [-0.12, 0.55, 9.0, 9.8, 10.4], "RPBE": [-0.26, 0.4, 10.6, 11.2, 11.6], "bonds_at_the_saddle": "C–H 1.54 Å", "log10_prefactor": 14.7}, {"step": "CHCO* → CO* + CH*", "times": "3", "rev-vdW-DF2": [-1.19, 0.24, 11.0, 11.4, 11.7], "r²SCAN+rVV10": [-1.33, 0.2, 11.4, 11.8, 12.0], "optB88-vdW": [-1.13, 0.32, 10.1, 10.7, 11.0], "RPBE": [-1.11, 0.31, 10.2, 10.8, 11.1], "bonds_at_the_saddle": "C–C 1.59 Å", "log10_prefactor": 13.5}, {"step": "CO* → CO(g)", "times": "6", "rev-vdW-DF2": [2.1, 2.1, -5.7, -1.9, 0.7], "r²SCAN+rVV10": [2.3, 2.3, -7.8, -3.7, -0.8], "optB88-vdW": [2.0, 2.0, -4.6, -1.0, 1.5], "RPBE": [1.58, 1.58, -0.2, 2.7, 4.6], "log10_prefactor": 16.6}, {"step": "CH* → C* + H*", "times": "6", "rev-vdW-DF2": [0.28, 1.03, 3.5, 5.2, 6.4], "r²SCAN+rVV10": [0.17, 0.98, 3.9, 5.6, 6.8], "optB88-vdW": [0.35, 1.09, 2.8, 4.6, 5.9], "RPBE": [0.37, 1.1, 2.7, 4.5, 5.9], "bonds_at_the_saddle": "C–H 1.61 Å", "log10_prefactor": 14.2}, {"step": "2 H* → H2*, with no saddle by assumption", "times": "21/2", "note": "Many starts of H2* fell apart as they relaxed on the learned potential PET-MAD, so the simulation lets it split and rejoin with no saddle, beside any path that has one. DFT didn't test that.", "reaction_energy_eV": {"rev-vdW-DF2": 0.57, "r²SCAN+rVV10": 0.62, "optB88-vdW": 0.53, "RPBE": 0.53}}, {"step": "H2* → H2(g)", "times": "21/2", "rev-vdW-DF2": [0.47, 0.47, 9.4, 10.2, 10.7], "r²SCAN+rVV10": [0.65, 0.65, 7.4, 8.6, 9.3], "optB88-vdW": [0.39, 0.39, 10.3, 10.9, 11.3], "RPBE": [0.22, 0.22, 12.0, 12.3, 12.6], "log10_prefactor": 14.3}, {"step": "Rh* → Rh(s)", "reaction_energy_eV": {"rev-vdW-DF2": -1.55, "r²SCAN+rVV10": -1.62, "optB88-vdW": -1.47, "RPBE": -1.36}}]}, {"dose": "HCOOH", "sum": "9 HCOOH(g) + 9 C* → 18 CO(g) + 9 H2(g)", "steps": [{"step": "HCOOH(g) → HCOOH*", "times": "9", "rev-vdW-DF2": [-0.74, 0.0, 5.1, 5.0, 5.0], "r²SCAN+rVV10": [-0.93, 0.0, 5.1, 5.0, 5.0], "optB88-vdW": [-0.77, 0.0, 5.1, 5.0, 5.0], "RPBE": [-0.09, 0.0, 2.2, 2.2, 2.2]}, {"step": "HCOOH* → HCOO* + H*", "times": "9", "rev-vdW-DF2": [-0.62, 0.4, 10.5, 11.0, 11.3], "r²SCAN+rVV10": [-0.79, 0.4, 10.6, 11.0, 11.3], "optB88-vdW": [-0.61, 0.41, 10.4, 10.9, 11.2], "RPBE": [-0.42, 0.46, 9.9, 10.4, 10.9], "bonds_at_the_saddle": "O–H 1.58 Å", "log10_prefactor": 14.5}, {"step": "HCOO* → HCO* + O*", "times": "9", "rev-vdW-DF2": [0.29, 1.15, 0.7, 2.8, 4.2], "r²SCAN+rVV10": [0.28, 1.17, 0.5, 2.6, 4.1], "optB88-vdW": [0.36, 1.21, 0.2, 2.3, 3.8], "RPBE": [0.52, 1.4, -1.9, 0.6, 2.4], "bonds_at_the_saddle": "C–O 1.78 Å", "log10_prefactor": 12.9}, {"step": "HCO* → CO* + H*", "times": "18", "rev-vdW-DF2": [-1.08, 0.34, 10.3, 10.8, 11.2], "r²SCAN+rVV10": [-1.15, 0.31, 10.7, 11.2, 11.5], "optB88-vdW": [-1.01, 0.39, 9.8, 10.4, 10.9], "RPBE": [-1.15, 0.35, 10.2, 10.8, 11.2], "bonds_at_the_saddle": "C–H 1.19 Å", "log10_prefactor": 13.9}, {"step": "CO* → CO(g)", "times": "18", "values": "as above"}, {"step": "C* + H* → CH*", "times": "9", "rev-vdW-DF2": [-0.28, 0.74, 5.5, 6.9, 7.8], "r²SCAN+rVV10": [-0.17, 0.82, 4.7, 6.2, 7.3], "optB88-vdW": [-0.35, 0.74, 5.5, 6.9, 7.9], "RPBE": [-0.37, 0.73, 5.6, 7.0, 8.0], "bonds_at_the_saddle": "C–H 1.61 Å", "log10_prefactor": 13.4}, {"step": "CH* + O* → HCO*", "times": "9", "rev-vdW-DF2": [0.4, 1.68, -4.6, -1.5, 0.7], "r²SCAN+rVV10": [0.52, 1.84, -6.3, -2.9, -0.4], "optB88-vdW": [0.36, 1.69, -4.6, -1.5, 0.7], "RPBE": [0.28, 1.66, -4.4, -1.3, 0.9], "bonds_at_the_saddle": "C–O 1.81 Å", "log10_prefactor": 13.3}, {"step": "2 H* → H2*", "times": "9", "rev-vdW-DF2": [0.57, 0.59, 7.6, 8.9, 9.8], "r²SCAN+rVV10": [0.62, 0.63, 7.1, 8.5, 9.4], "optB88-vdW": [0.53, 0.57, 8.1, 9.3, 10.1], "RPBE": [0.53, 0.55, 8.1, 9.3, 10.1], "bonds_at_the_saddle": "H–H 1.17 Å", "log10_prefactor": 14.1}, {"step": "H2* → H2(g)", "times": "9", "values": "as above"}]}]}, "competing_reactions": {"fastest_steps_of_each_reactant_and_ligand": {"Rh(acac)3*": [{"step": "Rh(acac)3* → Rh(CH3C(O)CHC(CH2)O)(acac)2* + H*", "values": "as above"}, {"step": "Rh(acac)3* → Rh(acac)2* + acac*", "note": "Its top isn't a converged saddle, but is held where a learned potential's was.", "rev-vdW-DF2": [-1.3, 0.82, 5.0, 6.5, 7.5], "r²SCAN+rVV10": [-1.54, 0.94, 3.7, 5.4, 6.6], "optB88-vdW": [-1.12, 0.77, 5.5, 6.9, 7.9], "RPBE": [-0.33, 0.83, 4.8, 6.4, 7.4], "log10_prefactor": 13.7}, {"step": "Rh(acac)3* → Rh(acac)3(g)", "rev-vdW-DF2": [2.44, 2.44, -4.0, 0.6, 3.9], "r²SCAN+rVV10": [3.27, 3.27, -12.9, -6.7, -2.4], "optB88-vdW": [2.52, 2.52, -4.8, 0.0, 3.3], "RPBE": [-1.55, 0.0, 13.0, 13.1, 13.1], "log10_prefactor": 22.1}], "HCOOH*": [{"step": "acac* + HCOOH* → Hacac* + HCOO*", "rev-vdW-DF2": [-0.51, 0.05, 12.4, 12.3, 12.3], "r²SCAN+rVV10": [-0.61, 0.02, 12.7, 12.6, 12.5], "optB88-vdW": [-0.51, 0.03, 12.5, 12.5, 12.4], "RPBE": [-0.36, 0.27, 10.0, 10.4, 10.6], "bonds_at_the_saddle": "O–H 1.19 Å, O–H 1.26 Å", "log10_prefactor": 12.7}, {"step": "HCOOH* → HCOO* + H*", "values": "as above"}, {"step": "HCOOH* → HCOOH(g)", "rev-vdW-DF2": [0.74, 0.74, 9.0, 10.2, 11.1], "r²SCAN+rVV10": [0.93, 0.93, 6.9, 8.5, 9.6], "optB88-vdW": [0.77, 0.77, 8.6, 9.9, 10.8], "RPBE": [0.09, 0.09, 13.0, 13.1, 13.1], "log10_prefactor": 16.7}], "acac*": [{"step": "acac* + HCOOH* → Hacac* + HCOO*", "values": "as above"}, {"step": "acac* → CH3C(O)CHC(CH2)O* + H*", "rev-vdW-DF2": [-0.29, 0.39, 10.5, 11.1, 11.4], "r²SCAN+rVV10": [-0.41, 0.32, 11.2, 11.6, 11.9], "optB88-vdW": [-0.25, 0.46, 9.8, 10.4, 10.9], "RPBE": [-0.26, 0.43, 10.1, 10.7, 11.2], "bonds_at_the_saddle": "C–H 1.42 Å", "log10_prefactor": 14.5}]}, "the_precursor_alone": {"about": "One dose and purge of the precursor on the clean face at 400 °C, in rev-vdW-DF2's simulation.", "gases_given_off_less_taken_up_per_nm2": {"H2(g)": 6.1, "CO(g)": 3.5, "Rh(acac)3(g)": -0.58}, "left_on_each_nm2": {"C*": 4.0, "C2*": 0.59}, "one_of_its_routes": "Rh(acac)3(g) → Rh(s) + 6 CO(g) + 21/2 H2(g) + 9 C*", "steps": [{"step": "Rh(acac)3(g) → Rh(acac)3*", "values": "as above"}, {"step": "Rh(acac)3* → Rh(CH3C(O)CHC(CH2)O)(acac)2* + H*", "values": "as above"}, {"step": "Rh(CH3C(O)CHC(CH2)O)(acac)2* → Rh(acac)2* + CH3C(O)CHC(CH2)O*", "values": "as above"}, {"step": "Rh(acac)2* → Rh(CH3C(O)CHC(CH2)O)(acac)* + H*", "values": "as above"}, {"step": "Rh(CH3C(O)CHC(CH2)O)(acac)* → Rh(acac)* + CH3C(O)CHC(CH2)O*", "values": "as above"}, {"step": "Rh(acac)* → Rh(CH3C(O)CHC(CH2)O)* + H*", "values": "as above"}, {"step": "Rh(CH3C(O)CHC(CH2)O)* → Rh* + CH3C(O)CHC(CH2)O*", "values": "as above"}, {"step": "CH3C(O)CHC(CH2)O* → CH2C(O)CHC(CH2)O* + H*", "times": "3", "values": "as above"}, {"step": "CH2C(O)CHC(CH2)O* → CH2C(O)CHC(CH)O* + H*", "times": "3", "values": "as above"}, {"step": "CH2C(O)CHC(CH)O* → CH2C(O)CHCO* + CH*", "times": "3", "values": "as above"}, {"step": "CH2C(O)CHCO* → CH2C(CH)O* + CO*", "times": "3", "values": "as above"}, {"step": "CH2C(CH)O* → CH2C(C)O* + H*", "times": "3", "values": "as above"}, {"step": "CH2C(C)O* → CH2CO* + C*", "times": "3", "values": "as above"}, {"step": "CH2CO* → CHCO* + H*", "times": "3", "values": "as above"}, {"step": "CHCO* → CO* + CH*", "times": "3", "values": "as above"}, {"step": "CO* → CO(g)", "times": "6", "values": "as above"}, {"step": "CH* → C* + H*", "times": "6", "values": "as above"}, {"step": "2 H* → H2*, with no saddle by assumption", "times": "21/2", "values": "as above"}, {"step": "H2* → H2(g)", "times": "21/2", "values": "as above"}, {"step": "Rh* → Rh(s)", "values": "as above"}]}, "by_thermodynamics": {"about": "Each reactant's most favourable overall reaction by itself or with the film, whatever its rate, among the calculated solids and this network's gases, by rev-vdW-DF2's free energy at 300 °C.", "Rh(acac)3": {"reaction": "Rh(acac)3(g) → Rh(s) + 27/4 C(s) + 3 CO2(g) + 21/4 CH4(g)", "electronic energy, and free energy at 200, 300 and 400 °C with each gas at 1 bar, in eV": {"rev-vdW-DF2": [-4.12, -9.22, -10.18, -11.11], "r²SCAN+rVV10": [-3.84, -8.94, -9.89, -10.83], "optB88-vdW": [-4.01, -9.11, -10.07, -11.0], "RPBE": [-4.95, -10.05, -11.01, -11.94]}, "agreement": "The functionals agree on the sign at 300 °C, where they differ by up to 1.12 eV, or 11% of its mean size."}, "HCOOH": {"reaction": "HCOOH(g) → 3/4 CO2(g) + 1/4 CH4(g) + 1/2 H2O(g)", "electronic energy, and free energy at 200, 300 and 400 °C with each gas at 1 bar, in eV": {"rev-vdW-DF2": [-0.48, -0.78, -0.84, -0.9], "r²SCAN+rVV10": [-0.51, -0.81, -0.87, -0.93], "optB88-vdW": [-0.5, -0.8, -0.86, -0.92], "RPBE": [-0.62, -0.92, -0.98, -1.04]}, "agreement": "The functionals agree on the sign at 300 °C, where they differ by up to 0.14 eV, or 16% of its mean size."}}, "decomposition_in_the_gas": {"method": "Single points in Gaussian bases in our DFT code, on PBE0-D3(BJ) structures, for the single steps that a search with the learned potential OrbMol-v2 found likeliest. Saddles have transition-state theory's rates, and bonds that break without one a ceiling, from rejoining at every collision. The rates are for 10 Pa of the vapour in 100 Pa of N2, and are forward ones alone, so less is lost where the products rejoin. Surfaces, chains and routes of several steps aren't counted, and can be far faster. Against 5 measured rates of silanes' and aluminium alkyls' eliminations at high pressure, the rates were off by a mean factor of 18.1 in ωB97M-V, 19.8 in PBE0-D3(BJ) and 86.0 in r²SCAN-D4. As free-energy barriers, in ωB97M-V, 8 differences between them of over 0.2 eV (0.68 on average) were 29% off, and 100% had the right sign. So ωB97M-V missed our pass mark (tenfold, with differences under 50% off and 85% right in sign). No transition metal's rate was checked, nor the slowing at low pressure. These rates aren't in the simulation.", "Rh(acac)3": {"fastest_at_400_°C": "Rh(acac)3 → Rh(acac)2 + acac", "log10 of a ceiling on the calculated channels' forward rate per second at 200, 300 and 400 °C": {"ωB97M-V": [-8.3, -3.0, 0.8], "PBE0-D3(BJ)": [-8.3, -2.9, 0.8], "r²SCAN-D4": [-11.1, -5.8, -1.7], "ωB97M(2)": [-11.8, -5.9, -1.7]}}, "HCOOH": {"fastest_at_400_°C": "HCOOH → H2O + CO", "log10 of the calculated channels' forward rate per second at 200, 300 and 400 °C": {"ωB97M-V": [-18.4, -13.1, -9.4], "PBE0-D3(BJ)": [-18.0, -12.8, -9.1], "r²SCAN-D4": [-16.7, -11.7, -8.2], "ωB97M(2)": [-18.3, -13.0, -9.3], "CCSD(T)": [-18.4, -13.1, -9.3]}}}}, "simulated_growth": {"about": "Simulated every 25 °C. Growth is the metal's atoms a nm² in the last cycle, and counts from 0.15. It's unlimited, as in chemical vapour deposition, if it's over 30 or if a dose of the precursor by itself still deposits over a quarter as much after 200 to 1,900 s of it, on the shared steps, which lack any traps or routes that this cycle's add. That deposit may then still be changing, by tenfold or more. What one reactant deposits otherwise is named at about that share, and etching is a net loss of the metal. Such rates assume an endless supply of gas. Self-limited growth needn't be saturated, since the cycle may clear the residues that stop a reactant by itself. A window is where growth is self-limited, the metal's share of the deposit is within 9 at.% of the film's, the precursor doesn't go on depositing with its residues, and no foreign solid is named. One is named only if it's favoured at the end of every dose (in unlimited growth, of the precursor's), among the elements and the incomplete set of compounds, nearly all binary, that were calculated. The face also has to hold over one atom a nm² of each of its foreign elements, even if only in whole ligands, so a solid may be favoured within a window too. Of several, the one that gains most for each of its atoms is named, though another may be more stable. All four functionals put every checked deposition from a halide, a carbonyl or RuO4 too far uphill, by about half of its enthalpy's mean size, so a lack of growth, or etching, may be false even where they agree.", "doubt": "The precursor's carbon has no sink in the model's main runs, so any that stays shuts the face, and limits the growth by assumption. A lack of deposition by the precursor alone, or a window's upper end, is therefore no sign that it's stable. In the other limit, if its carbon can also become graphite with no barrier, which may be too easy, the precursor alone first goes on depositing at 225 °C in rev-vdW-DF2. Only bare C atoms and chains become graphite, so any other fragments can jam the face, and delay that by over 100 K.", "rev-vdW-DF2": {"outcomes": {"50 to 300 °C": "no growth of Rh, with solid C favoured", "325 to 375 °C": "self-limited growth, with solid C favoured", "400 to 650 °C": "self-limited growth"}, "°C": [100, 150, 200, 250, 300, 350, 400], "Rh in a cycle": [0, 0, 0, 0.011, 0.089, 0.43, 0.58], "Rh from the precursor alone, with no sink for its carbon": [0, 0, 0, 0, 0, 0, 0], "Rh from the precursor alone, if its residues can form solids, and its carbon graphite, with no barrier": [0, 0, 0.063, 1.3, 15, 120, 770], "C left in broken ligands by its first dose": [8.2, 8.8, 8.0, 7.2, 6.6, 5.9, 5.2], "at_300_°C_where_the_cycles_give_no_growth": {"left_on_each_nm2": {"C*": 3.9, "O*": 1.1, "CH*": 0.51, "C2*": 0.17}, "most_limiting_step": "HCOOH* → HCOO* + H*, in the dose and purge of HCOOH. Its barrier on the bare face is 0.40 eV. Made ten times faster both ways, it raises the growth a few cycles later from 0.089 to 0.3, the most of 41 tried that pile up no residue. Over the last 20 of 200 more cycles the mean growth is 0.3 with that haste, and 0.089 without."}}, "r²SCAN+rVV10": {"outcomes": {"50 to 300 °C": "no growth of Rh, with solid C favoured", "325 to 425 °C": "self-limited growth, with solid C favoured", "450 to 650 °C": "self-limited growth"}, "°C": [100, 150, 200, 250, 300, 350, 400], "Rh in a cycle": [0, 0, 0, 0.013, 0.15, 0.6, 0.78], "Rh from the precursor alone, with no sink for its carbon": [0, 0.0091, 0, 0, 0, 0, 0], "Rh from the precursor alone, if its residues can form solids, and its carbon graphite, with no barrier": [0, 0.02, 0.038, 0.66, 7.9, 73, 460], "C left in broken ligands by its first dose": [8.3, 8.5, 11, 7.8, 7.9, 7.7, 7.3], "at_300_°C_where_the_cycles_give_no_growth": {"left_on_each_nm2": {"C*": 3.0, "CH*": 2.7, "O*": 1.4, "CHC*": 0.27}, "most_limiting_step": "HCOOH* → HCOO* + H*, in the dose and purge of HCOOH. Its barrier on the bare face is 0.40 eV. Made ten times faster both ways, it raises the growth a few cycles later from 0.15 to 0.78, the most of 35 tried that pile up no residue. Over the last 20 of 200 more cycles the mean growth is 0.78 with that haste, and 0.15 without."}}, "optB88-vdW": {"outcomes": {"50 to 275 °C": "no growth of Rh, with solid C favoured", "300 to 375 °C": "self-limited growth, with solid C favoured", "400 to 650 °C": "self-limited growth"}, "°C": [100, 150, 200, 250, 300, 350, 400], "Rh in a cycle": [0, 0, 0, 0.039, 0.35, 0.67, 0.59], "Rh from the precursor alone, with no sink for its carbon": [0.005, 0, 0, 0, 0, 0, 0], "Rh from the precursor alone, if its residues can form solids, and its carbon graphite, with no barrier": [0.0052, 0.014, 0.28, 5.0, 55, 430, 2500], "C left in broken ligands by its first dose": [8.8, 9.8, 8.0, 7.5, 7.0, 6.2, 5.3], "at_275_°C_where_the_cycles_give_no_growth": {"left_on_each_nm2": {"C*": 3.2, "O*": 2.2, "CH*": 1.1, "C2*": 0.3}, "most_limiting_step": "CH2CH* + H* → C2H4*, in the dose and purge of HCOOH. Its barrier on the bare face is 0.48 eV. Made ten times faster both ways, it raises the growth a few cycles later from 0.13 to 0.56, the most of 40 tried that pile up no residue. Over the last 20 of 200 more cycles the mean growth is 0.56 with that haste, and 0.13 without."}}, "RPBE": {"outcomes": {"50 to 650 °C": "no growth of Rh"}, "°C": [100, 150, 200, 250, 300, 350, 400], "Rh in a cycle": [0, 0, 0, 0, 0, 0, 0], "Rh from the precursor alone, with no sink for its carbon": [0, 0, 0, 0, 0, 0, 0], "Rh from the precursor alone, if its residues can form solids, and its carbon graphite, with no barrier": [0, 0, 0, 0, 0, 0, 0], "C left in broken ligands by its first dose": [0, 0, 0, 0, 0, 0, 0], "at_400_°C_where_the_cycles_give_no_growth": {"left_on_each_nm2": {"O*": 1.8}}}, "rev-vdW-DF2, if every adsorbate crowds every other": {"50 to 300 °C": "no growth of Rh, with solid C favoured", "325 to 375 °C": "self-limited growth, with solid C favoured", "400 to 650 °C": "self-limited growth"}}, "one_simulated_cycle": {"about": "Cycle 6 of rev-vdW-DF2's simulation at 400 °C, on each nm². Only the largest amounts are given.", "doses": [{"dose": "Rh(acac)3", "gases_given_off_less_taken_up": {"H2(g)": 6.1, "CO(g)": 3.5, "Rh(acac)3(g)": -0.58}, "left_after_its_purge": {"C*": 4.0, "C2*": 0.6}}, {"dose": "HCOOH", "gases_given_off_less_taken_up": {"HCOOH(g)": -1600000, "H2(g)": 1500000, "CO2(g)": 1500000, "CO(g)": 18000, "H2O(g)": 18000, "C2H4(g)": 0.07, "CH4(g)": 0.033}, "left_after_its_purge": {}}]}, "simulated_window_up_to_400_°C": {"rev-vdW-DF2": "400 °C", "r²SCAN+rVV10": "none", "optB88-vdW": "400 °C", "RPBE": "none", "agreement": "The functionals disagree on whether there is one.", "rev-vdW-DF2, if every adsorbate crowds every other": "400 °C", "what the precursor's own deposition leaves of each window if its carbon can also become graphite with no barrier": {"rev-vdW-DF2": "none", "optB88-vdW": "none"}, "caveat": "Within rev-vdW-DF2's window, a long dose of the precursor by itself favours solid C. It might go on decomposing on that solid, which the model can't show, so a real window may end far lower.", "solids_within_a_cycle": "At 400 °C rev-vdW-DF2 favours solid C after Rh(acac)3, by 0.89 eV an atom. The model keeps such atoms on top, for another dose to remove, so a real film may be less pure, or that solid.", "self-limited growth, without the window's other conditions": {"rev-vdW-DF2": "325 to 400 °C", "r²SCAN+rVV10": "325 to 400 °C", "optB88-vdW": "300 to 400 °C", "RPBE": "none"}}}